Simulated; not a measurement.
{"formula": "VCr3", "space_group": "Cmcm", "property": "magnetic ordering temperature, exchange couplings and magnons", "method": {"name": "r²SCAN linear response, with a classical Monte Carlo", "program": "The DFT code and UppASD 6.0.2"}, "notes": ["The spins are turned slightly, with all the electrons free to relax, and the energy is mapped on E = −Σ J e·e over pairs of unit vectors, so a positive J favours parallel spins.", "The Curie–Weiss temperature is much rougher than an ordering temperature, and can have the wrong sign where couplings compete.", "A coupling's neighbours are the number of such pairs that an atom of its first site has, on average.", "An element's sites are numbered as they come in the structure.", "The remaining notes are on the crystal's structure and ground state.", "r²SCAN can give a metal moments that are too large, or that the real one lacks, and can choose the wrong order."], "caution": "Some of these results are doubtful; see the notes after them.", "structure": {"cell": {"a": 5.925, "b": 8.338, "c": 4.168}, "sites": [["V", "4c", 0, 0.1224, 0.25], ["Cr", "4c", 0, 0.6251, 0.25], ["Cr", "8g", 0.2491, 0.375, 0.25]], "relaxed_in": "r²SCAN", "starting_structure": "a calculated one from the Open Quantum Materials Database"}, "values": {"curie_temperature_K": 2600, "mean_field_temperature_K": 3660, "curie_weiss_temperature_K": -6170, "model_keeps_the_order": true, "magnon_bandwidth_meV": 850, "spin_wave_stiffness_meV_Å2": 11200, "exchange_stiffness_pJ_per_m": 49, "mean_spins_with_what_they_induce_μB": {"V": 1.6, "Cr1": 2.5, "Cr2": 2.33}, "chief_couplings": [{"pair": "V–Cr2", "distance_Å": 2.54, "neighbours": 2, "spins": "opposed", "J_meV": -126.0}, {"pair": "V–Cr2", "distance_Å": 2.56, "neighbours": 6, "spins": "opposed", "J_meV": -109.8}, {"pair": "Cr1–Cr2", "distance_Å": 2.56, "neighbours": 8, "spins": "opposed", "J_meV": -168.6}, {"pair": "Cr1–Cr2", "distance_Å": 4.9, "neighbours": 24, "spins": "opposed", "J_meV": -6.4}, {"pair": "V–V", "distance_Å": 2.92, "neighbours": 2, "spins": "parallel", "J_meV": -47.9}, {"pair": "Cr1–Cr1", "distance_Å": 2.95, "neighbours": 2, "spins": "parallel", "J_meV": -25.7}, {"pair": "Cr2–Cr2", "distance_Å": 2.95, "neighbours": 3, "spins": "parallel", "J_meV": -18.0}, {"pair": "Cr2–Cr2", "distance_Å": 2.95, "neighbours": 2, "spins": "parallel", "J_meV": -12.9}, {"pair": "Cr2–Cr2", "distance_Å": 2.97, "neighbours": 1, "spins": "parallel", "J_meV": -27.9}, {"pair": "Cr2–Cr2", "distance_Å": 4.18, "neighbours": 12, "spins": "parallel", "J_meV": -13.3}, {"pair": "V–Cr1", "distance_Å": 2.96, "neighbours": 4, "spins": "parallel", "J_meV": -35.8}]}, "ground_state": {"method": "r²SCAN", "program": "dft", "energy_above_hull_meV_per_atom": null, "magnetic_order": "ferrimagnetic"}, "notes_on_the_results": {"notes": ["Its ordering temperature is far above any that has been measured, so it is probably much too high.", "In this calculation it is a metal.", "All of one atom's couplings add up to: V +590, Cr1 +1090, Cr2 +971 meV. In such a sum each counts as positive where it favours this order. The model fades them out between 12 and 24 Å, and each sum is of the faded ones, though the chief couplings are given whole. In the model, parallel spins lie 1250 meV per spin above this order, with the structure held.", "In the model this order is stable against every small turn, so no spiral, canting or other order lies lower.", "Couplings that oppose this order cancel 31% of those that favour it. The Monte Carlo's figure is sensitive to errors in that share. In a ferrimagnet the Curie–Weiss temperature describes only the susceptibility far above the transition, and says little about the transition itself.", "The magnons are from linear spin-wave theory without anisotropy. The higher magnons would be broadened by the electrons' spin flips.", "The response is on a k-mesh of 1,000 points, with a smearing of 0.1 eV.", "A metal's distant couplings converge slowly. In our test on 142 metals of up to 16 atoms, by the force theorem, a k-mesh 1.5 times as fine, with the couplings faded out by 36 Å, changed the mean-field temperature by a median 1%. It changed those stiffnesses and magnon speeds that we would give as values by a median 3%, and one in ten by over 14%, and it reversed the order's stability against small turns in 9 of the metals.", "The remaining notes are on the crystal's structure and ground state.", "The energy above the hull isn't given, since it didn't pass our checks."]}, "run_times": {"this_property": ["r²SCAN single point (8 atoms, 160 k-points, spin-polarised, light settings): 8 s on 4 vCPUs (AMD EPYC).", "r²SCAN single point with exchange couplings (8 atoms, 1,000 k-points, spin-polarised): 12 min on 8 vCPUs (Intel Xeon).", "UppASD, classical Heisenberg Monte Carlo temperature scan with the model's ground state and spin waves (8 spins and 18,184 couplings per cell, supercells of some thousands of spins): 17 min on 4 vCPUs (AMD EPYC).", "Together these used 2.8 vCPU-hours."]}}